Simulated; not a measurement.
{"material": "Mg on BeTe(001)", "family": "semiconductors under one contact", "design": {"semiconductor": "BeTe", "face": "(001)", "contact": "Mg"}, "name": "Mg on BeTe(001)", "semiconductor": "BeTe", "semiconductor_face": "(001)", "contact": "Mg", "contact_structure": "hcp", "contact_space_group": "P6_3/mmc", "spin": "none, so any magnetic order is left out", "terminating_element": null, "segregated_element": null, "method": "Periodic cells of alternating semiconductor and contact, each with two interfaces and its own orientation of the contact, which takes the strain. The learned potential PET-MAD chose each cell's endings and arrangement. Our DFT code then relaxed all but the semiconductor's middle in r²SCAN (PAW, 480 eV). A barrier joins r²SCAN's Fermi level to the bulk's HSE06 band edges through the electrostatic potential in that middle, with spin–orbit coupling in the valence edge. It and the interface energy are means of the cell's two interfaces. The interface energy is against the bulk semiconductor and the strained contact, whose strain energy is the learned potential's, at the chemical potentials given, which are in the middle of any range that is left free, and against the pure element for any added atoms. That with no reservoir has each cell at the potentials that favour it least, of those that the two crystals allow. A relaxation has settled once its forces are under 0.12 eV/Å and the next step promises under 0.03 eV, or once they are under 0.35 eV/Å and two steps have gained under 0.03 eV.", "check_against_measurements": {"summary": "The calculated electron barriers were compared with 84 published values, for cleanly laid metals and a few silicides on 16 semiconductors, and their difference between two semiconductors under one contact was 0.42 eV off (root mean square), or 0.38 eV without two partly finished cases. Diamond, SiC, GaN and ZnO were then set aside, as their barriers had been 0.6 to 1.2 eV off in separate checks of changing the contact, and on the other eleven it was 0.30 eV off, against 0.58 eV for predicting none, with barriers that were 0.16 eV too low on average, and nearly 0.4 eV on ZnS, ZnTe and CdTe. The difference between two contacts on one III–V crystal was worse than predicting none, and so was that between two nitrides or other such compounds on Si or Ge. On Ge, counting a later comparison, six of the seven contacts that were calculated under 0.35 eV measure 0.49 to 0.60. The ordered alloys, InAs, GaSb, AlSb, AlP, BP, BAs, BeTe, CdSe, the polar faces of CdS, compound contacts on any of these but Si and Ge, hole barriers, interface energies and the effect of changing the face are unchecked.", "properties": {"electron barrier": {"bar": "missed, with an error in a change of 0.42 eV, against a bar of 0.40 and 1.50 for predicting no change, once two partly finished cases are counted", "least_change_taken_as_resolved": "0.45 eV"}}, "failed": {"a barrier's change between two contacts on one III–V crystal": "an error in a change of 0.22 eV, against a bar of 0.40 and 0.17 for predicting no change", "a barrier's change between two nitrides or other such compounds on Si or Ge": "an error in a change of 0.36 eV, against a bar of 0.40 and 0.26 for predicting no change"}}, "notes": ["every interface is clean and at 0 K; the search lets the outer 3 to 4 Å of each crystal mix, which for a reactive metal can take up most or all of the contact, as that may be only 11 Å thick", "the search is short and can miss the lowest arrangement, and the barriers have no image lowering or band bending", "the k-mesh is shifted to leave out the zone's centre, so states at a band's very edge aren't sampled; a negative barrier means that the Fermi level lies in the band, and its size is rough", "VASP supplied the band edges' small steps from the k-mesh to the true extrema, and the spin–orbit shift"], "caution": "Some of these results are doubtful; see the notes after them.", "electron_barrier_eV": 1.91, "hole_barrier_eV": 0.5, "hse06_band_gap_eV": 2.41, "interface_energy_J_per_m2": -0.51, "interface_energy_with_no_reservoir_J_per_m2": -0.02, "values_are": "means over the cells", "cells_without_a_result": 0, "barrier_standard_error_eV": 0.1, "barrier_standard_error_is": "from the 0.14 eV by which such a contact's cells usually scatter", "chemical_potentials_against_the_elements_eV": {"Be": -0.47, "Te": -0.47, "Mg": 0.0}, "cells": [{"contact_face": "(0001)", "contact_strains_percent": [6.7, 2.7], "area_angstrom2": 48.1, "formula": "Be24Mg26Te31", "electron_barrier_eV": 1.91, "hole_barrier_eV": 0.49, "interface_energy_J_per_m2": -0.68, "k_mesh": [6, 4, 1], "largest_force_eV_per_angstrom": 0.037, "relaxation_settled": true, "thickest_mixed_layer_angstrom": 1.8, "contact_atoms": 26, "contact_atoms_over_3.6_angstrom_from_the_semiconductors": 10, "structure_from_the_learned_potential": {"lattice_angstrom": [[4.002, 4.002, 0.0], [-8.005, 4.002, 0.0], [-0.191, 1.425, 40.991]], "species": ["Mg", "Mg", "Mg", "Mg", "Mg", "Te", "Te", "Mg", "Mg", "Mg", "Te", "Te", "Te", "Be", "Be", "Be", "Te", "Te", "Te", "Be", "Be", "Be", "Te", "Te", "Te", "Be", "Be", "Be", "Te", "Te", "Te", "Be", "Be", "Be", "Te", "Te", "Te", "Be", "Be", "Be", "Te", "Te", "Te", "Be", "Be", "Be", "Te", "Te", "Te", "Be", "Be", "Be", "Te", "Te", "Te", "Be", "Be", "Be", "Te", "Te", "Te", "Mg", "Mg", "Mg", "Te", "Te", "Mg", "Mg", "Mg", "Mg", "Mg", "Mg", "Mg", "Mg", "Mg", "Mg", "Mg", "Mg", "Mg", "Mg", "Mg"], "cartesian_positions_angstrom": [[-3.289, 3.163, -17.047], [-0.767, 0.914, -16.976], [0.036, 4.035, -16.876], [-5.671, 5.523, -16.682], [-2.369, 6.6, -16.624], [-2.106, 4.372, -14.801], [2.121, 3.646, -14.75], [-7.495, 3.964, -13.276], [-4.482, 4.045, -13.285], [-0.011, 4.004, -12.973], [-3.998, 6.005, -11.343], [-4.0, 2.106, -11.312], [0.003, 1.9, -11.311], [-2.013, 5.99, -9.923], [2.017, 2.018, -9.923], [-2.0, 2.002, -9.906], [-1.987, 4.001, -8.491], [1.994, 4.005, -8.491], [-6.001, 4.004, -8.5], [-4.0, 4.002, -7.084], [4.004, 4.004, -7.082], [0.003, 4.004, -7.067], [-4.001, 6.002, -5.663], [0.0, 1.999, -5.66], [0.003, 6.007, -5.66], [-2.001, 2.001, -4.245], [-2.001, 6.004, -4.245], [2.001, 2.001, -4.245], [-2.001, 4.002, -2.83], [-6.004, 4.002, -2.83], [2.001, 4.002, -2.83], [0.0, 0.0, -1.415], [0.0, 4.002, -1.415], [-4.002, 4.002, -1.415], [0.0, 2.001, 0.0], [0.0, 6.004, 0.0], [-4.002, 6.004, 0.0], [-2.001, 6.004, 1.415], [2.001, 2.001, 1.415], [-2.001, 2.001, 1.415], [-6.004, 4.002, 2.83], [2.001, 4.002, 2.83], [-2.001, 4.002, 2.83], [0.0, 4.002, 4.245], [-4.002, 4.002, 4.245], [0.0, 0.0, 4.245], [0.0, 6.002, 5.659], [-4.007, 6.003, 5.659], [-0.002, 2.001, 5.663], [-2.005, 6.007, 7.07], [-2.005, 1.999, 7.084], [1.997, 2.002, 7.086], [-2.014, 4.011, 8.483], [-6.002, 3.994, 8.492], [1.993, 4.001, 8.51], [-0.037, 3.967, 9.897], [0.013, 0.022, 9.906], [-4.006, 4.009, 9.935], [0.003, 2.0, 11.308], [-0.076, 5.972, 11.341], [-3.927, 6.033, 11.37], [-4.07, 3.983, 13.144], [-1.961, 1.488, 13.205], [1.941, 2.557, 13.232], [-1.665, 3.998, 14.527], [-6.429, 4.048, 14.59], [-0.579, 0.4, 16.538], [0.47, 3.691, 16.516], [-2.033, 6.006, 16.662], [-2.828, 2.763, 16.774], [-5.253, 5.336, 16.818], [-0.24, 5.42, 19.1], [-0.906, 2.24, 19.098], [-6.675, 3.852, 19.173], [-3.436, 4.653, 19.157], [2.181, 3.133, 19.179], [-2.809, 2.803, 21.582], [0.394, 3.65, 21.675], [-5.3, 5.266, 21.642], [-2.02, 6.085, 21.629], [-0.418, 0.364, 21.754]]}, "structure_relaxed_in_r2scan": {"lattice_angstrom": [[4.002, 4.002, 0.0], [-8.005, 4.002, 0.0], [-0.201, 1.448, 41.007]], "species": ["Mg", "Mg", "Mg", "Mg", "Mg", "Te", "Te", "Mg", "Mg", "Mg", "Te", "Te", "Te", "Be", "Be", "Be", "Te", "Te", "Te", "Be", "Be", "Be", "Te", "Te", "Te", "Be", "Be", "Be", "Te", "Te", "Te", "Be", "Be", "Be", "Te", "Te", "Te", "Be", "Be", "Be", "Te", "Te", "Te", "Be", "Be", "Be", "Te", "Te", "Te", "Be", "Be", "Be", "Te", "Te", "Te", "Be", "Be", "Be", "Te", "Te", "Te", "Mg", "Mg", "Mg", "Te", "Te", "Mg", "Mg", "Mg", "Mg", "Mg", "Mg", "Mg", "Mg", "Mg", "Mg", "Mg", "Mg", "Mg", "Mg", "Mg"], "cartesian_positions_angstrom": [[-3.257, 3.152, -17.07], [-0.765, 0.913, -16.974], [0.03, 4.021, -16.879], [-5.696, 5.505, -16.621], [-2.357, 6.587, -16.617], [-2.133, 4.37, -14.816], [2.127, 3.659, -14.743], [-7.491, 3.97, -13.257], [-4.496, 4.067, -13.254], [-0.021, 4.011, -12.973], [-3.994, 6.014, -11.326], [-3.999, 2.105, -11.31], [0.002, 1.915, -11.306], [-2.008, 5.99, -9.91], [2.017, 2.028, -9.913], [-1.998, 2.003, -9.897], [-1.987, 4.003, -8.486], [1.991, 4.01, -8.484], [-6.0, 4.008, -8.498], [-4.001, 4.001, -7.079], [4.007, 4.008, -7.079], [0.001, 4.004, -7.063], [-4.002, 6.005, -5.666], [0.0, 2.001, -5.658], [0.001, 6.007, -5.658], [-2.001, 2.001, -4.245], [-2.001, 6.004, -4.245], [2.001, 2.001, -4.245], [-2.001, 4.002, -2.83], [-6.004, 4.002, -2.83], [2.001, 4.002, -2.83], [0.0, 0.0, -1.415], [0.0, 4.002, -1.415], [-4.002, 4.002, -1.415], [0.0, 2.001, 0.0], [0.0, 6.004, 0.0], [-4.002, 6.004, 0.0], [-2.001, 6.004, 1.415], [2.001, 2.001, 1.415], [-2.001, 2.001, 1.415], [-6.004, 4.002, 2.83], [2.001, 4.002, 2.83], [-2.001, 4.002, 2.83], [0.0, 4.002, 4.245], [-4.002, 4.002, 4.245], [0.0, 0.0, 4.245], [0.0, 6.002, 5.656], [-4.007, 6.004, 5.658], [-0.0, 2.001, 5.665], [-2.003, 6.006, 7.063], [-2.007, 2.003, 7.075], [2.001, 2.0, 7.079], [-2.022, 4.016, 8.478], [-5.992, 3.991, 8.486], [1.996, 4.005, 8.496], [-0.036, 3.97, 9.874], [0.02, 0.025, 9.882], [-4.003, 4.012, 9.932], [0.003, 2.001, 11.281], [-0.081, 5.97, 11.33], [-3.912, 6.045, 11.366], [-4.076, 3.985, 13.102], [-1.962, 1.488, 13.159], [1.944, 2.569, 13.178], [-1.68, 3.975, 14.533], [-6.404, 4.1, 14.654], [-0.625, 0.409, 16.49], [0.45, 3.668, 16.508], [-2.05, 5.977, 16.663], [-2.837, 2.765, 16.798], [-5.205, 5.336, 16.866], [-0.251, 5.424, 19.129], [-0.887, 2.231, 19.103], [-6.649, 3.845, 19.208], [-3.413, 4.664, 19.199], [2.194, 3.151, 19.174], [-2.8, 2.78, 21.58], [0.388, 3.661, 21.674], [-5.291, 5.269, 21.662], [-2.017, 6.069, 21.628], [-0.415, 0.352, 21.751]]}}, {"contact_face": "(0001)", "contact_strains_percent": [2.7, -1.2], "area_angstrom2": 80.1, "formula": "Be40Mg46Te49", "electron_barrier_eV": 1.9, "hole_barrier_eV": 0.51, "interface_energy_J_per_m2": -0.33, "k_mesh": [6, 2, 1], "largest_force_eV_per_angstrom": 0.07, "relaxation_settled": true, "thickest_mixed_layer_angstrom": 1.3, "contact_atoms": 46, "contact_atoms_over_3.6_angstrom_from_the_semiconductors": 24, "structure_from_the_learned_potential": {"lattice_angstrom": [[4.002, 4.002, 0.0], [-12.007, 8.005, 0.0], [-2.108, 1.071, 40.128]], "species": ["Mg", "Mg", "Mg", "Mg", "Mg", "Mg", "Mg", "Mg", "Mg", "Te", "Te", "Mg", "Mg", "Mg", "Mg", "Mg", "Te", "Te", "Te", "Te", "Te", "Be", "Be", "Be", "Be", "Be", "Te", "Te", "Te", "Te", "Te", "Be", "Be", "Be", "Be", "Be", "Te", "Te", "Te", "Te", "Te", "Be", "Be", "Be", "Be", "Be", "Te", "Te", "Te", "Te", "Te", "Be", "Be", "Be", "Be", "Be", "Te", "Te", "Te", "Te", "Te", "Be", "Be", "Be", "Be", "Be", "Te", "Te", "Te", "Te", "Te", "Be", "Be", "Be", "Be", "Be", "Te", "Te", "Te", "Te", "Te", "Be", "Be", "Be", "Be", "Be", "Te", "Te", "Te", "Te", "Te", "Be", "Be", "Be", "Be", "Be", "Te", "Te", "Te", "Te", "Te", "Mg", "Mg", "Mg", "Mg", "Mg", "Te", "Te", "Mg", "Mg", "Mg", "Mg", "Mg", "Mg", "Mg", "Mg", "Mg", "Mg", "Mg", "Mg", "Mg", "Mg", "Mg", "Mg", "Mg", "Mg", "Mg", "Mg", "Mg", "Mg", "Mg", "Mg", "Mg", "Mg", "Mg"], "cartesian_positions_angstrom": [[-3.402, 6.679, -16.382], [0.094, -0.85, -16.424], [-4.173, 3.476, -16.375], [-9.664, 4.924, -16.024], [-8.588, 8.055, -16.556], [-1.292, 4.331, -15.958], [1.057, 2.29, -15.981], [-6.472, 5.951, -16.28], [-2.157, 1.253, -15.72], [-5.965, 4.021, -14.315], [-10.212, 8.015, -14.329], [0.057, 3.986, -13.29], [-4.474, 7.974, -13.112], [3.285, 4.024, -13.057], [-7.591, 8.043, -13.258], [-3.328, 3.965, -13.199], [-0.034, 2.037, -11.295], [-7.996, 6.038, -11.34], [-8.037, 9.994, -11.313], [-3.965, 5.953, -11.323], [0.056, 5.988, -11.339], [1.989, 1.959, -9.9], [-5.99, 5.954, -9.936], [-6.004, 10.061, -9.938], [-1.972, 6.039, -9.928], [-2.004, 2.014, -9.871], [-5.993, 8.006, -8.539], [2.006, 3.99, -8.486], [-10.016, 7.997, -8.47], [-1.996, 4.029, -8.483], [-5.993, 4.002, -8.485], [-4.01, 8.008, -7.088], [-7.987, 8.003, -7.091], [0.004, 4.004, -7.071], [3.994, 3.995, -7.059], [-3.996, 4.016, -7.067], [-0.001, 2.001, -5.655], [-8.002, 6.004, -5.666], [-8.002, 9.996, -5.657], [0.004, 6.008, -5.659], [-4.004, 6.012, -5.657], [-6.004, 10.006, -4.245], [-2.001, 6.004, -4.245], [-6.004, 6.004, -4.245], [2.001, 2.001, -4.245], [-2.001, 2.001, -4.245], [-10.006, 8.005, -2.83], [-2.001, 8.005, -2.83], [-6.004, 8.005, -2.83], [2.001, 4.002, -2.83], [-2.001, 4.002, -2.83], [-4.002, 8.005, -1.415], [0.0, 4.002, -1.415], [-4.002, 4.002, -1.415], [-8.005, 8.005, -1.415], [4.002, 4.002, -1.415], [-8.005, 6.004, 0.0], [0.0, 6.004, 0.0], [-4.002, 6.004, 0.0], [-8.005, 10.006, 0.0], [0.0, 2.001, 0.0], [-2.001, 6.004, 1.415], [2.001, 2.001, 1.415], [-2.001, 2.001, 1.415], [-6.004, 6.004, 1.415], [-6.004, 10.006, 1.415], [-2.001, 8.005, 2.83], [2.001, 4.002, 2.83], [-2.001, 4.002, 2.83], [-6.004, 8.005, 2.83], [-10.006, 8.005, 2.83], [0.0, 4.002, 4.245], [-8.005, 8.005, 4.245], [4.002, 4.002, 4.245], [-4.002, 4.002, 4.245], [-4.002, 8.005, 4.245], [-0.001, 6.001, 5.667], [-8.01, 10.001, 5.658], [-0.01, 2.003, 5.656], [-3.995, 6.0, 5.656], [-8.003, 6.005, 5.655], [-5.997, 6.016, 7.062], [-10.021, 10.0, 7.068], [-6.006, 10.004, 7.072], [-2.001, 5.992, 7.091], [-2.003, 2.011, 7.092], [-6.001, 4.017, 8.47], [2.0, 3.992, 8.484], [-5.992, 8.004, 8.486], [-10.031, 8.002, 8.485], [-2.006, 3.998, 8.536], [-4.059, 4.006, 9.937], [-3.964, 8.019, 9.906], [-8.017, 8.005, 9.875], [3.966, 3.974, 9.929], [0.046, 3.994, 9.935], [-0.038, 6.0, 11.34], [-3.994, 6.037, 11.316], [0.035, 1.969, 11.319], [-8.043, 6.037, 11.3], [-7.994, 9.948, 11.34], [-2.042, 5.6, 13.258], [-9.983, 9.326, 13.183], [-1.984, 2.483, 13.119], [-6.03, 6.73, 13.061], [-5.996, 9.954, 13.294], [-6.02, 4.219, 14.329], [1.981, 3.955, 14.289], [-7.229, 8.167, 15.735], [-4.281, 8.955, 15.972], [-6.302, 11.305, 15.957], [0.088, 4.518, 16.253], [-2.895, 3.673, 16.029], [2.567, 2.182, 16.348], [-2.05, 6.584, 16.55], [-5.133, 5.9, 16.427], [-0.622, 1.41, 16.309], [-0.109, 6.31, 18.844], [-1.078, 3.196, 18.758], [-2.349, 8.514, 18.906], [-3.282, 5.344, 18.921], [-8.432, 6.828, 18.522], [-5.389, 7.727, 18.73], [1.219, 0.956, 18.745], [-7.556, 9.927, 18.635], [2.036, 4.056, 18.809], [-2.928, 3.499, 21.598], [0.176, 4.442, 21.38], [-5.031, 5.894, 21.369], [-1.991, 6.634, 21.508], [-7.279, 8.112, 21.254], [-4.141, 9.037, 21.255], [2.602, 2.354, 21.255], [-6.366, 11.165, 21.3], [-0.615, 1.428, 21.222]]}, "structure_relaxed_in_r2scan": {"lattice_angstrom": [[4.002, 4.002, 0.0], [-12.007, 8.005, 0.0], [-2.156, 1.173, 40.285]], "species": ["Mg", "Mg", "Mg", "Mg", "Mg", "Mg", "Mg", "Mg", "Mg", "Te", "Te", "Mg", "Mg", "Mg", "Mg", "Mg", "Te", "Te", "Te", "Te", "Te", "Be", "Be", "Be", "Be", "Be", "Te", "Te", "Te", "Te", "Te", "Be", "Be", "Be", "Be", "Be", "Te", "Te", "Te", "Te", "Te", "Be", "Be", "Be", "Be", "Be", "Te", "Te", "Te", "Te", "Te", "Be", "Be", "Be", "Be", "Be", "Te", "Te", "Te", "Te", "Te", "Be", "Be", "Be", "Be", "Be", "Te", "Te", "Te", "Te", "Te", "Be", "Be", "Be", "Be", "Be", "Te", "Te", "Te", "Te", "Te", "Be", "Be", "Be", "Be", "Be", "Te", "Te", "Te", "Te", "Te", "Be", "Be", "Be", "Be", "Be", "Te", "Te", "Te", "Te", "Te", "Mg", "Mg", "Mg", "Mg", "Mg", "Te", "Te", "Mg", "Mg", "Mg", "Mg", "Mg", "Mg", "Mg", "Mg", "Mg", "Mg", "Mg", "Mg", "Mg", "Mg", "Mg", "Mg", "Mg", "Mg", "Mg", "Mg", "Mg", "Mg", "Mg", "Mg", "Mg", "Mg", "Mg"], "cartesian_positions_angstrom": [[-3.385, 6.653, -16.403], [0.152, -0.916, -16.444], [-4.199, 3.492, -16.367], [-9.655, 4.864, -15.98], [-8.59, 8.001, -16.546], [-1.298, 4.315, -15.952], [1.102, 2.294, -16.039], [-6.416, 5.907, -16.294], [-2.139, 1.225, -15.711], [-5.987, 4.006, -14.286], [-10.257, 8.114, -14.317], [0.042, 4.01, -13.256], [-4.51, 8.008, -13.068], [3.24, 4.047, -13.007], [-7.595, 8.056, -13.253], [-3.298, 3.964, -13.186], [-0.037, 2.053, -11.277], [-8.003, 6.062, -11.324], [-8.041, 10.007, -11.312], [-3.974, 5.957, -11.329], [0.051, 6.009, -11.32], [1.993, 1.97, -9.889], [-5.992, 5.961, -9.928], [-6.011, 10.074, -9.925], [-1.986, 6.05, -9.92], [-2.006, 2.024, -9.857], [-5.996, 8.015, -8.538], [2.003, 3.998, -8.481], [-10.02, 8.01, -8.462], [-2.004, 4.039, -8.481], [-6.0, 4.01, -8.479], [-4.013, 8.01, -7.086], [-7.989, 8.007, -7.088], [-0.0, 4.01, -7.07], [3.993, 3.999, -7.056], [-4.0, 4.02, -7.065], [-0.003, 2.005, -5.656], [-8.003, 6.007, -5.668], [-8.002, 9.999, -5.657], [0.002, 6.013, -5.659], [-4.006, 6.016, -5.657], [-6.004, 10.006, -4.245], [-2.001, 6.004, -4.245], [-6.004, 6.004, -4.245], [2.001, 2.001, -4.245], [-2.001, 2.001, -4.245], [-10.006, 8.005, -2.83], [-2.001, 8.005, -2.83], [-6.004, 8.005, -2.83], [2.001, 4.002, -2.83], [-2.001, 4.002, -2.83], [-4.002, 8.005, -1.415], [0.0, 4.002, -1.415], [-4.002, 4.002, -1.415], [-8.005, 8.005, -1.415], [4.002, 4.002, -1.415], [-8.005, 6.004, 0.0], [0.0, 6.004, 0.0], [-4.002, 6.004, 0.0], [-8.005, 10.006, 0.0], [0.0, 2.001, 0.0], [-2.001, 6.004, 1.415], [2.001, 2.001, 1.415], [-2.001, 2.001, 1.415], [-6.004, 6.004, 1.415], [-6.004, 10.006, 1.415], [-2.001, 8.005, 2.83], [2.001, 4.002, 2.83], [-2.001, 4.002, 2.83], [-6.004, 8.005, 2.83], [-10.006, 8.005, 2.83], [0.0, 4.002, 4.245], [-8.005, 8.005, 4.245], [4.002, 4.002, 4.245], [-4.002, 4.002, 4.245], [-4.002, 8.005, 4.245], [-0.001, 6.002, 5.666], [-8.01, 10.002, 5.657], [-0.011, 2.005, 5.655], [-3.992, 6.0, 5.655], [-8.006, 6.006, 5.655], [-5.996, 6.01, 7.052], [-10.021, 10.002, 7.06], [-6.007, 10.004, 7.068], [-1.999, 5.986, 7.086], [-2.004, 2.013, 7.084], [-5.999, 4.013, 8.459], [1.999, 3.997, 8.472], [-5.992, 7.997, 8.474], [-10.035, 8.007, 8.474], [-2.005, 3.995, 8.536], [-4.062, 4.009, 9.924], [-3.963, 8.009, 9.881], [-8.019, 8.005, 9.848], [3.962, 3.988, 9.908], [0.052, 3.99, 9.922], [-0.04, 5.997, 11.322], [-3.995, 6.039, 11.31], [0.056, 1.969, 11.317], [-8.054, 6.034, 11.261], [-7.993, 9.952, 11.304], [-2.033, 5.599, 13.242], [-9.947, 9.275, 13.151], [-1.985, 2.502, 13.074], [-6.056, 6.778, 12.987], [-6.004, 9.947, 13.247], [-6.076, 4.257, 14.263], [2.053, 3.948, 14.231], [-7.22, 8.148, 15.668], [-4.266, 8.895, 15.97], [-6.31, 11.31, 15.93], [0.091, 4.518, 16.15], [-2.907, 3.663, 15.942], [2.533, 2.195, 16.332], [-2.059, 6.581, 16.498], [-5.1, 5.852, 16.408], [-0.62, 1.42, 16.278], [-0.119, 6.306, 18.821], [-1.068, 3.209, 18.745], [-2.33, 8.494, 18.92], [-3.259, 5.355, 18.946], [-8.399, 6.791, 18.538], [-5.382, 7.684, 18.744], [1.23, 0.943, 18.768], [-7.579, 9.874, 18.689], [2.032, 4.055, 18.839], [-2.899, 3.555, 21.64], [0.192, 4.479, 21.447], [-5.032, 5.907, 21.449], [-1.99, 6.676, 21.588], [-7.268, 8.102, 21.346], [-4.154, 9.023, 21.315], [2.604, 2.354, 21.37], [-6.349, 11.177, 21.437], [-0.595, 1.432, 21.274]]}}], "notes_on_the_results": {"notes": ["in cells 1 and 2 the two interfaces together are rich in the semiconductor's anions, as the search could choose among a face's endings and add atoms; a real contact with fewer to draw on could have another barrier", "in 1 of its 2 cells the two crystals have mixed, so the interface isn't abrupt: the barrier there is that of the mixed layer found, and not of the contact's own crystal and face, and the interface energy includes the heat of that reaction, as far as this thin cell and short search let it go", "the search could add or remove atoms at the chemical potentials given, as if from a reservoir, and the interface energy includes what that gained; had the two crystals been their only source, with pure elements left over, the same cells would give −0.02 J/m², or less if those elements reacted in turn"]}, "run_times": ["structure search with the learned potential PET-MAD, 3 runs (81 to 161 atoms): 332 to 409 s each on 16 vCPUs (AMD EPYC, Intel Xeon).", "r²SCAN relaxation in our DFT code, 2 runs (81 to 135 atoms): 68 to 218 s each on 16 vCPUs (AMD EPYC, Intel Xeon).", "r²SCAN single point in our DFT code (81 atoms): 264 s on 16 vCPUs (AMD EPYC).", "r²SCAN single point in our DFT code (135 atoms): 120 s on 16 vCPUs (AMD EPYC)."]}